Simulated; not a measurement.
{"formula": "In6Te7", "space_group": "P2_1/m", "property": "relaxed structure and formation energy", "method": {"name": "r²SCAN+rVV10", "program": "dft"}, "notes": ["A learned potential took the relaxation's first steps, and DFT finished it. No distortion of lower symmetry was looked for, except any that an order of spins or orbitals brings, so the crystal may be unstable against one.", "The values with spin–orbit coupling rest on a further run, with no atom moved. All the others leave it out.", "The hull is built from a list of measured and predicted phases of these elements, in the same method. Most of those were relaxed by a learned potential and then loosely by DFT, which in a few left the potential's cell as it was.", "A label such as In1 counts that element's sites, in the structure's order.", "The formation energy is relative to fcc In and trigonal Te.", "Our list of phases has no other structure of this formula, so none was compared."], "caution": "Some of these results are doubtful; see the notes after them.", "structure": {"cell": {"a": 10.009, "b": 4.381, "c": 18.749, "beta": 99.32}, "sites": [["In", "2e", 0.0327, 0.25, 0.2311], ["In", "2e", 0.1705, 0.25, 0.0354], ["In", "2e", 0.4356, 0.25, 0.3733], ["In", "2e", 0.487, 0.25, 0.8954], ["In", "2e", 0.6783, 0.25, 0.3152], ["In", "2e", 0.8498, 0.25, 0.5467], ["Te", "2e", 0.257, 0.25, 0.7729], ["Te", "2e", 0.3399, 0.25, 0.5088], ["Te", "2e", 0.3736, 0.25, 0.1637], ["Te", "2e", 0.6712, 0.25, 0.0333], ["Te", "2e", 0.7431, 0.25, 0.684], ["Te", "2e", 0.946, 0.25, 0.4045], ["Te", "2e", 0.9773, 0.25, 0.9032]], "relaxed_in": "r²SCAN+rVV10", "before_relaxation": {"source": "a guess, made by putting other elements into another crystal's structure, and relaxing or resizing it with learned potentials", "space_group": "P2_1/m", "cell": {"a": 10.106, "b": 4.396, "c": 19.027, "beta": 100.03}, "sites": [["In", "2e", 0.0093, 0.25, 0.2247], ["In", "2e", 0.172, 0.25, 0.0326], ["In", "2e", 0.4238, 0.25, 0.3682], ["In", "2e", 0.4882, 0.25, 0.8987], ["In", "2e", 0.672, 0.25, 0.3178], ["In", "2e", 0.8552, 0.25, 0.5502], ["Te", "2e", 0.2675, 0.25, 0.7694], ["Te", "2e", 0.3354, 0.25, 0.5027], ["Te", "2e", 0.3745, 0.25, 0.1594], ["Te", "2e", 0.6753, 0.25, 0.0374], ["Te", "2e", 0.7537, 0.25, 0.6877], ["Te", "2e", 0.9379, 0.25, 0.4051], ["Te", "2e", 0.9728, 0.25, 0.9039]]}}, "values": {"formation_energy_eV_per_atom": -0.377, "energy_above_hull_meV_per_atom": 55, "cohesive_energy_eV_per_atom": 2.95, "band_gap_eV": 0.0, "states_at_fermi_level_per_eV_per_atom": 0.04, "unenhanced_sommerfeld_coefficient_mJ_per_K2_per_mol_of_atoms": 0.09, "density_g_per_cm3": 6.48, "volume_Å3_per_atom": 31.21, "magnetic_order": "none", "formation_energy_with_spin_orbit_eV_per_atom": -0.374, "band_gap_with_spin_orbit_eV": 0.0, "states_at_fermi_level_with_spin_orbit_per_eV_per_atom": 0.04, "dimensions_of_bonding": 3, "is_polar": false, "nearest_neighbours_Å": {"In–In": 2.82, "In–Te": 2.86}, "neighbours": {"In1": "8 Te at 3.33 to 3.83 Å", "In2, In4 and In6": "6 Te at 2.89 to 3.13 Å [InTe₆ octahedron, angles 85 to 98°]", "In3": "1 In at 2.82 Å and 5 Te (1 at 2.86, 2 at 2.92 and 2 at 3.62 Å) [1 more Te at 3.88 Å]", "In5": "1 In at 2.82 Å and 3 Te (2 at 2.88 and 1 at 2.92 Å) [InTe₃, with angles of 93 and 99°]", "Te1 and Te2": "5 In (3 at 2.86 to 2.98 and 2 at 3.62 to 3.63 Å)", "Te3": "6 In (3 at 2.89 to 2.91 and 3 at 3.82 to 3.88 Å)", "Te4 and Te7": "5 In at 2.89 to 3.33 Å", "Te5": "5 In (2 at 2.92, 1 at 2.94 and 2 at 3.35 Å)", "Te6": "5 In (4 at 2.92 to 3.03 and 1 at 3.50 Å)"}, "lowest_mixture_of_other_formulas": [{"formula": "InTe", "space_group": "R3m", "share_of_atoms": 0.564, "formation_energy_eV_per_atom": -0.439, "structure_is_by_analogy": true}, {"formula": "In7Te10", "space_group": "R32", "share_of_atoms": 0.436, "formation_energy_eV_per_atom": -0.424, "structure_is_from": "the Materials Project"}], "energy_above_that_mixture_meV_per_atom": 55}, "notes_on_the_results": {"notes": ["The states at the Fermi level are averaged over about 0.1 eV. Its bands overlap so little that this average may be what gives it most of them, so they and the Sommerfeld coefficient are only rough.", "Through its 3 to 8 Te, each In shares faces with 0 to 4 In, edges with 0 to 9 In, and corners with 4 to 13 In.", "No moments survive from a start with parallel spins.", "Any gap is under 0.05 eV, as the valence and conduction bands touch or nearly do.", "With spin–orbit coupling any gap is at most 0.01 eV.", "Its bands, in r²SCAN+rVV10, touch or overlap only slightly, and that functional can close a real gap."], "on_the_method": {"known_error": "On compounds with a large volume per atom in our tests, it missed measured formation enthalpies by 0.06 eV per atom and volumes by 1.7% on average. Its competing phases and elements may have used any of our builds. Put on one zero, their energies agreed within 0.13 meV per atom in nine of ten, but about one magnetic run in fifty ended in another state."}}, "run_times": {"relaxation_and_ground_state": ["The learned potential PET-MAD, first guess at the structure, which DFT may not use (26 atoms): 16 s on 4 vCPUs (AMD EPYC).", "r²SCAN+rVV10 single point, 3 runs (26 atoms): from 8 s (16 k-points, light settings) to 14 s (12 k-points, spin-polarised) on 16 vCPUs (AMD EPYC), summing to 33 s.", "r²SCAN+rVV10 relaxation, 2 runs (26 atoms, 56 k-points): 19 s (2 steps) and 84 s (12 steps) on 16 vCPUs (AMD EPYC).", "r²SCAN+rVV10 single point with band energies, 4 runs (26 atoms, 30 k-points): from 21 s (bands at 28 k-points) to 38 s (bands at 69 k-points) on 16 vCPUs (AMD EPYC), summing to 1.8 min.", "r²SCAN+rVV10 single point with density of states (26 atoms, 30 k-points, 240-point k-mesh for the density of states): 64 s on 16 vCPUs (AMD EPYC).", "r²SCAN+rVV10+SOC single point with density of states (26 atoms, 30 k-points, 240-point k-mesh for the density of states): 35 min on 16 vCPUs (AMD EPYC).", "r²SCAN+rVV10+SOC single point with band energies (26 atoms, 30 k-points, bands at 14 k-points): 64 s on 16 vCPUs (AMD EPYC).", "Together these used 11 vCPU-hours."]}}